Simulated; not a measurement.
{"formula": "C7H11Cl4N2Sb", "space_group": "C2/c", "property": "band gap", "method": {"name": "HSE06, without phonons or spin–orbit coupling, but for the values that name the coupling", "program": "dft"}, "notes": ["HSE06's band edges were sought on its k-mesh, at points where the ground state's bands lie at or near their edges, and where its own levels pointed to a narrower gap. So a place that symmetry doesn't fix is usually taken from those bands, and is only rough.", "The change that spin–orbit coupling makes to the gap is from HSE06 made self-consistent with it.", "Coordinates of k are in the reciprocal axes of the conventional cell."], "structure": {"cell": {"a": 13.503, "b": 14.91, "c": 7.279, "beta": 123.43}, "sites": [["N", "4e", 0, 0.1267, 0.25], ["N", "4e", 0, 0.8514, 0.25], ["H", "4e", 0, 0.1951, 0.25], ["H", "8f", 0.0887, 0.2691, 0.7993], ["H", "8f", 0.1246, 0.1855, 0.6732], ["H", "8f", 0.1702, 0.1231, 0.3162], ["H", "8f", 0.1788, 0.0414, 0.8185], ["H", "8f", 0.1823, 0.1786, 0.9582], ["Sb", "4e", 0, 0.4315, 0.25], ["C", "4e", 0, 0.9412, 0.25], ["C", "8f", 0.0967, 0.0824, 0.2873], ["C", "8f", 0.0996, 0.009, 0.7884], ["C", "8f", 0.1048, 0.198, 0.7978], ["Cl", "8f", 0.1275, 0.3156, 0.2415], ["Cl", "8f", 0.1407, 0.4317, 0.6867]], "relaxed_in": "r²SCAN+rVV10", "starting_structure": "a measured one from the Crystallography Open Database"}, "values": {"band_gap_eV": 4.11, "gap_type": "indirect, but nearly direct", "valence_top_at": "zone-boundary point k = (0.5, 0.5, 0)", "conduction_bottom_at": "near k = (0.67, 0, 0)", "least_direct_gap_eV": 4.13, "least_direct_gap_at": "zone-boundary point k = (0.5, 0.5, 0)", "band_gap_with_spin_orbit_eV": 4.05, "gap_type_with_spin_orbit": "direct, or nearly so", "least_direct_gap_with_spin_orbit_eV": 4.05}, "ground_state": {"method": "r²SCAN+rVV10", "program": "dft", "energy_above_hull_meV_per_atom": 148, "band_gap_eV": 3.36, "band_gap_with_spin_orbit_eV": 3.35, "magnetic_order": "none"}, "notes_on_the_results": {"notes": ["At their nearest, the two edges' k-points lie 0.23 Å⁻¹ apart.", "The remaining notes are on the crystal's structure and ground state.", "Its volume ends 6% smaller than in the measured structure from which it began. The calculation leaves out thermal and zero-point expansion."], "on_the_method": {"known_error": "In our tests on ten ionic halides to which it gave 4 to 6 eV, HSE06 was 1.1 to 2.6 eV narrower than the measured band gap."}}, "run_times": {"this_property": ["HSE06 single point with band energies, 2 runs (50 atoms, 12 k-points): 44 s (bands at 5 k-points) and 50 s (bands at 2 k-points) on 16 vCPUs (Intel Xeon).", "HSE06+SOC single point with band energies (50 atoms, 12 k-points, bands at 2 k-points): 1.8 min on 32 vCPUs (Intel Xeon).", "Together these used 82 vCPU-minutes."]}}